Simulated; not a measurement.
{"formula": "V2AsN", "space_group": "P6_3/mmc", "property": "magnetocrystalline anisotropy and orbital moments", "method": {"name": "r²SCAN with spin–orbit coupling, in the projected form, by second variation, summed by tetrahedra", "program": "dft", "known_error": "On 20 ferromagnetic metals in our tests, given their measured structures and orders, it had the measured easy direction for 16 and the anisotropy constant within a factor of two for 10, but another order can reverse its sign. r²SCAN has no unique form for spins that can tilt. On 60 random magnets with small cells, in the DFT code but with smearing, older PAW data and coarser k-meshes, the spin–orbit part in its multicollinear form, which we trust less, differed from the projected form's by a median of 21%, and had the other sign for 6. In the projected form, second variation came within 10% of self-consistent runs for 56 of the 58 of those that had both."}, "notes": ["In the calculated order, spins are opposed in all of the V–V pairs at 2.69 Å and in none at 3.11 Å. The real crystal's pattern can be another.", "The anisotropy is for 0 K, and includes the dipolar energy. We haven't tested the orbital moments against measurements.", "The remaining notes are on the crystal's structure and ground state.", "r²SCAN can give a metal moments that are too large, or that the real one lacks, and can choose the wrong order."], "values": {"anisotropy_constant_MJ_per_m3": -0.53, "anisotropy_energy_meV_per_magnetic_atom": -0.079, "easy_plane_at_right_angles_to": "c", "direction_is_clear_of_the_k_point_error": true, "orbital_moments_μB": {"spins along c": {"V": -0.015, "As": 0.003}, "spins along a": {"V": -0.012, "As": 0.002}}}, "structure": {"cell": {"a": 3.108, "c": 11.43}, "sites": [["V", "4f", "1/3", "2/3", 0.5877], ["As", "2c", "1/3", "2/3", 0.25], ["N", "2a", 0, 0, 0]], "relaxed_in": "r²SCAN", "starting_structure": "a calculated one from the Open Quantum Materials Database"}, "ground_state": {"method": "r²SCAN", "program": "dft", "energy_above_hull_meV_per_atom": 145, "magnetic_order": "antiferromagnetic"}, "notes_on_the_results": {"notes": ["Spin–orbit coupling is added to the collinear state by second variation. In r²SCAN the spin moments within atomic spheres are V ±1.04, As ±0.13 μB.", "The spins lie in the plane at right angles to c. Along c they cost 0.079 meV per magnetic atom more, so K = −0.53 MJ/m³, to within about 0.06 from the k-points and how they are summed.", "In meV per magnetic atom, the energy along a less that along c is made of −0.054 from spin–orbit coupling in second variation with smearing, −0.004 from removing the smearing and −0.021 from the dipolar fields between the atoms (without a sample's shape). Half the change in each element's spin–orbit energy is V +0.015, As −0.069, N +0.001. That splits what two elements cause together equally between them, and would add up to the first part if second order were exact.", "Orbital moments are means over a site's atoms, projected on orthogonalised (Löwdin) atomic orbitals, in second variation, and positive where parallel to the atom's spin.", "The dipolar part is summed over the spin density of the run without spin–orbit coupling. It leaves out each atom's field on itself, taking an atom to be all the points that lie nearest to it. With touching spheres as the atoms, it would be −0.020 meV per magnetic atom, in place of −0.021.", "In its projected form, r²SCAN sees the spin density only along the direction that is being tested, so a tilt of the spins away from that direction has no exchange field.", "The finest k-mesh has 15,552 points. The directions' energies are summed on it by tetrahedra, which have no smearing but converge more slowly with the k-mesh. The density, the spin and orbital moments and the elements' shares have a Gaussian smearing of 0.1 eV. The PAW data and the cutoff, of 561 eV, are the defaults of the DFT code."]}, "run_times": {"this_property": ["r²SCAN single point (8 atoms, 576 k-points, spin-polarised): 26 s on 4 vCPUs (Intel Xeon).", "NumPy and SciPy, dipolar sum over the spin density: 4 s on 4 vCPUs (Intel Xeon).", "r²SCAN single point with force-theorem magnetic anisotropy, continued from the converged state, 2 runs (8 atoms, 576 k-points, spin-polarised): 2.9 min (4,608-point k-mesh for the non-self-consistent bands) and 7.0 min (15,552-point k-mesh for the non-self-consistent bands) on 4 vCPUs (Intel Xeon).", "Together these used 42 vCPU-minutes."]}}